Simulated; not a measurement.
{"formula": "TlPbRuCl6", "space_group": "P-31c", "property": "magnetic ground state among collinear orders", "method": {"name": "r²SCAN+rVV10", "program": "dft", "known_error": "On insulators without a U in our tests, it told rightly whether a magnet has a net moment or is an antiferromagnet in 124 of 135, missed measured ordered moments by 0.4 μB on average, and gave an order to 9 of 22 that really have none. Its competing phases and elements may have used any of our builds. Put on one zero, their energies agreed within 0.13 meV per atom in nine of ten, but about one magnetic run in fifty ended in another state."}, "notes": ["The moments are spins alone, and a site's is that within a sphere whose radius is about 0.4 of its atom's shortest bond. That holds only a third to three quarters of a 4d or 5d ion's spin.", "The values with spin–orbit coupling rest on a further run, with no atom moved and the spins started along c. All the others leave it out.", "Without a U, the gap in r²SCAN+rVV10 of a compound with moments on an open d shell can be several times too narrow.", "With spin–orbit coupling a gap in r²SCAN+rVV10 is usually too narrow, so it needn't be nearer the real one than the gap without.", "The magnetic orders were compared without spin–orbit coupling, which is strong on Ru, and can change which is lowest."], "caution": "Some of these results are doubtful; see the notes after them.", "values": {"magnetic_order": "ferromagnetic", "kind_of_order_is_decided_in_this_method": false, "net_moment_μB_per_formula_unit": 1.0, "magnetisation_T": 0.044, "site_moments_μB": {"Ru": 0.72}, "with_spin_orbit": {"sizes_of_spin_moments_μB": {"Ru": 0.63}, "net_spin_moment_μB_per_formula_unit": 0.99}, "without_it_on_the_same_k_points": {"sizes_of_spin_moments_μB": {"Ru": 0.72}, "net_spin_moment_μB_per_formula_unit": 1.0}, "list_of_orders": [{"order": "parallel spins", "energy_meV_per_magnetic_atom": 0}, {"order": "spins opposed in none of the Ru–Ru pairs at 7.04 Å and half at 7.36 Å", "energy_meV_per_magnetic_atom": 0.3}, {"order": "spins opposed in none of the Ru–Ru pairs at 7.04 Å and all at 7.36 Å", "energy_meV_per_magnetic_atom": 0.5}, {"order": "spins opposed in 2/3 of the Ru–Ru pairs at 7.04 Å and 1/3 at 7.36 Å", "energy_meV_per_magnetic_atom": 2.4}]}, "structure": {"cell": {"a": 7.036, "c": 12.266}, "sites": [["Tl", "2b", 0, 0, 0], ["Pb", "2c", "1/3", "2/3", 0.25], ["Ru", "2d", "2/3", "1/3", 0.25], ["Cl", "12i", 0.0548, 0.3957, 0.6378]], "relaxed_in": "r²SCAN+rVV10", "starting_structure": "a calculated one from the Alexandria database"}, "ground_state": {"method": "r²SCAN+rVV10", "program": "dft", "energy_above_hull_meV_per_atom": 90}, "notes_on_the_results": {"notes": ["By their coarse meshes of k-points, the list's energies can be several meV off.", "The magnetic order is undecided, since the lowest states are too close to rank with confidence. One of them has opposed spins and no net moment, and the values are for another.", "This is the lowest state found from seven collinear starts. The list's distances and energies, per Ru, are from rougher runs with fewer k-points, on the structure relaxed from parallel spins. With the full k-points, and relaxed only where that promised a gain, the best other state lies 0.3 meV per Ru higher. The gap depends on the order: in r²SCAN+rVV10 and on the same k-points, another state, with opposed spins and no net moment, has a gap that is 0.07 eV wider. In the rougher runs, an opposed order at +0.5 meV per Ru has a gap in r²SCAN+rVV10 that is 0.12 eV wider than parallel spins'. The list leaves out further states, from +2.5 up."]}}